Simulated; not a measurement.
{"material": "amorphous SiO₂/largely crystalline HfO₂ with an oxide layer of 75% Li and 25% Ca", "family": "dipole layers between amorphous silica and largely crystalline hafnia", "design": {"dopant": "Li", "codopant": "Ca", "share": 25}, "added_cations_1e14_per_cm2": {"Ca": 1.81, "Li": 5.44}, "method": "Learned potentials made this structure. NEP89 quenched the two films, and PET-MAD relaxed them, and then, with every mass set to 25 u, melted the middle of the stack at 5000 K, held it at 3200 K for 4.5 ps, cooled it to 1400 K in 9 ps and then to 100 K, and relaxed it. r²SCAN at 500 eV (PAW, Γ point, dipole correction) then relaxed it for up to 12 steps, towards 0.12 eV/Å. Atoms tagged 0 stayed where the potentials put them, and those tagged 2 moved as one body. The undoped stacks' and crystalline oxides' values were calculated beforehand in the DFT code, with the same PAW files. A threshold shift is the vacuum step of a blank, which is the same stack with a layer of HfO₂, less this stack's.", "check_against_measurements": "This method missed its check: for six elements, differences between mean shifts were 0.32 V off, where 0.25 was allowed and predicting no change gives 0.44. That supports a large change's direction, and not its size. The other quantities are unchecked. No measured shift was compared for Ca. No measured shift was compared for Li.", "limits": "There is no silicon channel, gate metal or fixed charge, and the layer was put at the interface by hand. The potentials have no explicit long-range electrostatics. PET-MAD's energies favour large dipoles more than r²SCAN's do, so it probably exaggerates differences between layers. The slab's free faces can set its gap. The melt's height is fixed by an assumed volume for each oxide, which the added thickness mostly repeats.", "note": "This is one small glass. Its step scatters from glass to glass by 0.6 to 1.2 V, depending on the layer, so only the mean of many is a prediction. A state's shares are as the DFT code divides it among the atoms, and another division would give other shares.", "zero_of_the_shifts": "The blank only adds HfO₂ to HfO₂, which should shift nothing, yet its vacuum step lies 0.26 ± 0.05 V from that of the stack with no layer, for an unknown cause. So the zero of these shifts is unsure by about that much, and those from the blank were mostly more negative than the measured ones.", "threshold_shift_of_all_cells_V": {"mean": -0.872, "standard_error": 0.086, "cells": 127, "mean_from_the_stack_with_no_layer": -0.613}, "r2SCAN": {"vacuum_step_hafnia_less_silica_eV": -0.292, "slab_gap_eV": 3.949, "highest_filled_state_shares": {"O": 0.95, "Si": 0.0, "Hf": 0.04, "Li": 0.0, "Ca": 0.0}, "lowest_empty_state_shares": {"O": 0.5, "Si": 0.05, "Hf": 0.14, "Li": 0.21, "Ca": 0.1}, "threshold_shift_V": -1.334, "largest_force_left_eV_per_angstrom": 0.092, "dopants": {"Ca": {"effective_coordination_number": 4.38, "oxygen_bond_angstrom": 2.33, "share_of_its_oxygens_on_Si": 0.44, "share_of_its_oxygens_on_Hf": 0.78}, "Li": {"effective_coordination_number": 2.85, "oxygen_bond_angstrom": 1.924, "share_of_its_oxygens_on_Si": 0.38, "share_of_its_oxygens_on_Hf": 0.81}}, "Si_O_Si_bridges": 45, "oxygens_on_one_Si": 6, "O_O_bonds": 0}, "structure_from_the_learned_potentials": {"cell_angstrom": [10.5, 10.5, 28.0], "elements": "O Si O O O O O O O O O O O Si Si Si O O Si Si O O O O Si Si O Si Si O Si O Si O O O O Si O Si Si O O O Si O O O O O Si O O O O O O O Si O Si O Si O O Si Si Si Si O O O O Hf O O O Hf O O O Hf O O Hf O O Hf Hf O O Hf O O O O Hf O O O O Hf Hf O Hf O Hf Hf O Hf O O O Hf O O Hf O O Hf O O O Hf Hf O Hf O O O O Hf Hf O O Hf O O O O O Hf O O O O Li Li O Li Li Li Ca Ca O Li O", "tags": "1001100011101111001100100000111001101100011111010110100111100001110011001211212221112211222111111221212222212112122211212211211122122112211122211111111111111", "positions_angstrom": [[7.354, 8.819, 11.843], [8.002, 7.991, 6.183], [7.133, 3.147, 7.554], [8.033, 6.485, 9.597], [1.245, 6.296, 10.891], [8.863, 3.274, 5.646], [6.727, 7.056, 5.796], [1.797, 2.548, 8.633], [9.737, 7.488, 12.26], [3.616, 5.314, 11.087], [3.247, 7.865, 10.086], [3.029, 1.208, 6.719], [9.449, 10.196, 12.269], [6.056, 9.778, 12.023], [9.63, 3.403, 11.767], [2.109, 10.385, 13.478], [7.755, 9.486, 5.521], [6.931, 1.698, 5.297], [5.065, 4.916, 11.791], [4.231, 8.811, 14.414], [6.109, 5.636, 7.929], [7.339, 0.576, 7.658], [10.29, 3.493, 10.291], [2.779, 5.827, 8.535], [5.842, 5.8, 6.342], [6.678, 1.872, 8.424], [9.803, 2.257, 8.102], [6.895, 0.259, 6.099], [4.495, 8.789, 9.57], [1.087, 6.156, 13.664], [0.342, 6.255, 12.272], [10.271, 7.116, 8.314], [10.006, 3.238, 6.783], [0.982, 0.375, 14.542], [5.363, 3.21, 11.76], [5.298, 10.439, 6.101], [5.25, 5.315, 13.305], [6.702, 2.291, 11.51], [10.113, 4.796, 7.229], [2.876, 5.554, 6.935], [8.895, 7.682, 8.973], [7.026, 1.97, 9.97], [8.051, 3.052, 12.015], [5.059, 9.778, 10.743], [8.953, 8.758, 11.643], [10.407, 2.108, 12.449], [8.03, 8.326, 7.768], [6.093, 5.405, 10.637], [1.516, 6.285, 6.35], [5.319, 9.12, 13.274], [0.137, 0.658, 11.695], [4.183, 9.732, 8.267], [6.458, 0.868, 12.298], [0.881, 2.665, 6.134], [4.234, 6.1, 6.211], [9.264, 8.799, 10.062], [1.51, 10.391, 11.975], [3.177, 1.089, 13.584], [2.712, 6.305, 10.127], [3.01, 3.944, 6.742], [10.464, 6.344, 6.89], [6.355, 4.455, 5.527], [4.367, 0.51, 7.304], [9.897, 4.851, 12.415], [0.16, 0.924, 10.11], [6.437, 6.306, 9.359], [2.219, 2.569, 7.053], [7.271, 3.165, 5.941], [0.332, 2.313, 9.311], [5.694, 7.739, 9.312], [9.401, 7.14, 5.884], [5.075, 1.674, 8.207], [7.401, 10.161, 18.439], [9.25, 10.188, 22.275], [3.976, 7.392, 18.975], [0.546, 10.077, 18.972], [5.749, 8.725, 20.882], [9.207, 5.982, 18.573], [2.25, 0.948, 20.695], [2.25, 3.473, 20.883], [7.5, 0.982, 22.651], [7.714, 8.67, 17.119], [4.21, 7.376, 15.152], [6.157, 4.837, 16.566], [7.499, 7.606, 21.171], [3.998, 6.232, 22.642], [4.258, 10.082, 18.42], [2.138, 2.189, 15.075], [2.25, 10.19, 22.276], [4.001, 9.04, 22.702], [9.248, 0.942, 20.692], [5.738, 0.961, 18.589], [7.518, 2.159, 19.055], [2.124, 1.9, 17.017], [3.982, 2.033, 19.046], [7.583, 7.354, 19.02], [7.473, 3.44, 17.356], [4.0, 0.982, 22.646], [2.25, 8.723, 20.884], [2.19, 9.676, 17.108], [5.75, 6.199, 20.69], [2.308, 5.824, 18.568], [3.999, 2.357, 21.176], [9.249, 3.468, 20.886], [5.75, 4.942, 22.272], [7.496, 3.792, 22.701], [3.998, 7.609, 21.173], [0.39, 3.434, 17.346], [7.498, 9.04, 22.698], [3.887, 8.46, 17.182], [5.892, 7.604, 17.092], [0.501, 3.789, 22.701], [7.44, 4.813, 18.844], [5.75, 10.191, 22.275], [9.251, 8.719, 20.883], [0.497, 6.23, 22.651], [9.291, 0.739, 18.567], [2.178, 7.181, 17.018], [9.253, 6.192, 20.69], [2.351, 0.637, 18.576], [2.244, 6.197, 20.692], [4.0, 3.792, 22.701], [0.439, 4.842, 18.845], [0.556, 8.586, 17.554], [0.499, 7.603, 21.176], [4.126, 4.913, 18.597], [5.791, 6.024, 18.493], [0.488, 7.329, 19.083], [0.5, 9.039, 22.703], [7.499, 6.233, 22.643], [9.19, 4.574, 16.971], [2.249, 4.941, 22.274], [7.498, 2.355, 21.177], [9.573, 9.877, 16.993], [2.092, 4.514, 16.992], [0.5, 2.354, 21.175], [5.749, 3.474, 20.881], [3.54, 3.488, 14.668], [4.471, 9.816, 15.652], [0.434, 2.11, 18.976], [5.752, 0.948, 20.694], [9.25, 4.94, 22.275], [0.497, 0.98, 22.647], [0.514, 3.265, 15.185], [7.438, 9.687, 15.472], [9.339, 7.359, 17.024], [5.272, 4.15, 14.919], [5.86, 6.468, 15.373], [9.13, 2.018, 16.96], [10.336, 4.825, 14.443], [3.682, 3.37, 17.651], [5.982, 0.366, 15.578], [2.713, 5.665, 15.037], [9.247, 0.505, 15.082], [6.077, 1.931, 16.852], [4.13, 2.53, 13.09], [2.746, 8.942, 13.752]]}, "structure_after_r2SCAN": {"cell_angstrom": [10.5, 10.5, 28.0], "elements": "O Si O O O O O O O O O O O Si Si Si O O Si Si O O O O Si Si O Si Si O Si O Si O O O O Si O Si Si O O O Si O O O O O Si O O O O O O O Si O Si O Si O O Si Si Si Si O O O O Hf O O O Hf O O O Hf O O Hf O O Hf Hf O O Hf O O O O Hf O O O O Hf Hf O Hf O Hf Hf O Hf O O O Hf O O Hf O O Hf O O O Hf Hf O Hf O O O O Hf Hf O O Hf O O O O O Hf O O O O Li Li O Li Li Li Ca Ca O Li O", "tags": "1001100011101111001100100000111001101100011111010110100111100001110011001211212221112211222111111221212222212112122211212211211122122112211122211111111111111", "positions_angstrom": [[7.455, 8.912, 11.743], [8.002, 7.991, 6.183], [7.133, 3.147, 7.554], [8.037, 6.488, 9.594], [1.265, 6.365, 10.868], [8.863, 3.274, 5.646], [6.727, 7.056, 5.796], [1.797, 2.548, 8.633], [9.775, 7.514, 12.264], [3.583, 5.279, 11.018], [3.306, 7.873, 10.087], [3.029, 1.208, 6.719], [9.601, 10.201, 12.254], [6.174, 9.875, 11.972], [9.694, 3.493, 11.796], [2.339, 10.704, 13.577], [7.755, 9.486, 5.521], [6.931, 1.698, 5.297], [5.023, 4.959, 11.744], [4.502, 9.103, 14.487], [6.109, 5.636, 7.929], [7.339, 0.576, 7.658], [10.327, 3.529, 10.302], [2.779, 5.827, 8.535], [5.842, 5.8, 6.342], [6.678, 1.872, 8.424], [9.803, 2.257, 8.102], [6.895, 0.259, 6.099], [4.537, 8.818, 9.575], [1.267, 6.34, 13.641], [0.436, 6.334, 12.292], [10.271, 7.116, 8.314], [10.006, 3.238, 6.783], [1.269, 0.694, 14.696], [5.43, 3.288, 11.745], [5.298, 10.439, 6.101], [5.099, 5.399, 13.253], [6.771, 2.39, 11.48], [10.113, 4.796, 7.229], [2.876, 5.554, 6.935], [8.895, 7.682, 8.973], [7.077, 2.038, 9.944], [8.091, 3.204, 11.983], [5.124, 9.815, 10.73], [9.057, 8.805, 11.616], [10.39, 2.174, 12.513], [8.03, 8.326, 7.768], [6.065, 5.486, 10.63], [1.516, 6.285, 6.35], [5.533, 9.236, 13.273], [0.232, 0.744, 11.759], [4.183, 9.732, 8.267], [6.573, 0.958, 12.238], [0.881, 2.665, 6.134], [4.234, 6.1, 6.211], [9.348, 8.8, 10.028], [1.659, 10.624, 12.108], [3.394, 1.423, 13.591], [2.719, 6.332, 10.108], [3.01, 3.944, 6.742], [10.464, 6.344, 6.89], [6.355, 4.455, 5.527], [4.367, 0.51, 7.304], [10.035, 4.915, 12.462], [0.228, 0.973, 10.165], [6.442, 6.343, 9.342], [2.219, 2.569, 7.053], [7.271, 3.165, 5.941], [0.336, 2.336, 9.321], [5.735, 7.787, 9.259], [9.401, 7.14, 5.884], [5.075, 1.674, 8.207], [7.851, 10.725, 18.603], [9.71, 10.759, 22.395], [4.419, 7.951, 19.103], [1.003, 10.646, 19.095], [6.209, 9.295, 21.002], [9.673, 6.537, 18.684], [2.709, 1.518, 20.815], [2.71, 4.043, 21.004], [7.96, 1.552, 22.771], [8.156, 9.218, 17.302], [4.554, 7.698, 15.277], [6.623, 5.348, 16.625], [7.958, 8.177, 21.292], [4.458, 6.803, 22.763], [4.767, 10.64, 18.448], [2.502, 2.476, 15.224], [2.71, 10.76, 22.397], [4.461, 9.611, 22.823], [9.708, 1.512, 20.812], [6.21, 1.534, 18.709], [7.976, 2.743, 19.167], [2.464, 2.396, 17.182], [4.436, 2.59, 19.142], [8.044, 7.919, 19.143], [7.944, 3.992, 17.449], [4.46, 1.553, 22.767], [2.71, 9.293, 21.004], [2.653, 10.232, 17.252], [6.21, 6.769, 20.81], [2.754, 6.38, 18.674], [4.459, 2.928, 21.296], [9.709, 4.038, 21.007], [6.21, 5.512, 22.392], [7.956, 4.362, 22.822], [4.458, 8.179, 21.294], [0.868, 3.971, 17.47], [7.958, 9.611, 22.819], [4.305, 8.971, 17.299], [6.321, 8.135, 17.229], [0.961, 4.36, 22.822], [7.905, 5.381, 18.927], [6.21, 10.761, 22.395], [9.711, 9.29, 21.004], [0.957, 6.801, 22.772], [9.747, 1.31, 18.707], [2.589, 7.747, 17.163], [9.713, 6.762, 20.811], [2.837, 1.172, 18.722], [2.704, 6.767, 20.813], [4.46, 4.362, 22.822], [0.893, 5.396, 18.948], [0.998, 9.154, 17.688], [0.959, 8.173, 21.297], [4.587, 5.472, 18.686], [6.24, 6.576, 18.651], [0.928, 7.891, 19.208], [0.96, 9.609, 22.823], [7.959, 6.804, 22.763], [9.669, 5.126, 17.029], [2.709, 5.511, 22.395], [7.958, 2.925, 21.297], [9.978, 10.425, 17.154], [2.546, 5.067, 17.088], [0.96, 2.925, 21.296], [6.209, 4.045, 21.001], [4.014, 3.666, 14.992], [4.818, 10.198, 15.627], [0.852, 2.694, 19.121], [6.212, 1.519, 20.815], [9.71, 5.51, 22.396], [0.957, 1.55, 22.767], [1.002, 3.703, 15.272], [7.804, 10.198, 15.646], [9.785, 7.91, 17.149], [5.648, 4.56, 15.048], [6.264, 6.997, 15.711], [9.583, 2.566, 17.071], [10.578, 5.195, 14.708], [4.151, 3.932, 17.664], [6.314, 0.804, 15.718], [3.079, 5.923, 14.942], [9.577, 1.03, 15.275], [6.571, 2.445, 16.941], [4.522, 2.795, 13.378], [2.998, 9.264, 13.874]]}, "run_times": ["melt and quench of 2 cells with the learned potential PET-MAD, 64 runs (157 atoms): 1,968 to 5,883 s each on 4 vCPUs (AMD EPYC, Intel Xeon).", "r²SCAN relaxation, 127 runs (157 atoms): 94 to 970 s each on 16 vCPUs (AMD EPYC, Intel Xeon).", "HSE06 single point, 4 runs (157 atoms): 369 to 795 s each on 16 vCPUs (AMD EPYC, Intel Xeon)."]}